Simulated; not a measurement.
{"property": "hyperfine couplings of a paramagnetic defect, as ESR and ENDOR would see them", "host": "hexagonal La₂O₃", "formula": "La2O3", "defect": "Hf on a site of La next to Y on a site of La", "symbol": "Hf_La–Y_La", "charge": 0, "spin_S": "1/2", "method": "Every coupling is calculated by DFT, and not measured, in the plane-wave PAW program VASP 6.6.1 (a patched build), with the tensors as in Szász, Hornos, Marsman and Gali (Phys. Rev. B 88, 075202). Each is under its method's name: the screened hybrid HSE06; DD-PBE0, an unscreened hybrid with a share of 1/ε∞ = 0.225 of exact exchange (with ε∞ from r²SCAN in our DFT code); the meta-GGA r²SCAN; or the GGA PBEsol. With less exact exchange a trapped carrier tends to spread further. The cell has 120 sites, on r²SCAN's lattice from our DFT code, with the Γ point alone, a cutoff of 400 eV and the PAW files Hf_sv, La_GW, O and Y_sv. The starting structure and the spin came from an earlier search over sites, shapes and spins, in r²SCAN and HSE06 in our DFT code. HSE06 relaxed it at that spin, aiming at forces under 0.05 eV/Å. Each method was then made self-consistent at that one structure and spin, from HSE06's orbitals. The contact term includes VASP's perturbative term for the core's polarisation at O, which VASP finds with a GGA's potential in every method. It leaves out the frozen core's polarisation at Hf, La and Y. No quadrupole coupling is given for Hf and La, as the field gradient there depends too much on the PAW file or on spin–orbit coupling. The calculation is scalar-relativistic, with no spin–orbit coupling, and so has no g shift and no orbital term. It has no vibrations either. Nuclear spins, moments and abundances are from EasySpin's table, after Stone (IAEA INDC(NDS)-0658 and 0650).", "lab_check": "For nuclei other than transition-metal guests' own, the method passed its check against 73 measured couplings of 45 centres: HSE06's median error in a coupling's size was 7%, with 65 within 30%. DD-PBE0's was 7%, r²SCAN's 10% and PBEsol's 19%. HSE06's median error in 16 measured quadrupole couplings' sizes was 8%, and 58 of 71 centres had the point group of their source's model. Signs weren't checked, and many of the measured values were read from abstracts or from others' tables. Another 8 measured centres have no finished calculation.", "known_error": "In tests in HSE06 on a few centres, the largest coupling of the atom with the most spin changed by up to 7% in a cell twice as large (5 centres, in SiC, AlN, Si₃N₄ and HfO₂), by up to 3% with a higher cutoff and finer grids (9 centres), and by under 1% when relaxed further (10). In the first two of those tests, weaker couplings changed by up to 11% and 6%. All of those were at the Γ point. For five more centres in smaller cells of InGaZnO₄, In₂O₃ and ZnO, three of them at a mean-value point, the higher cutoff and finer grids changed none by over 4%. In narrower gaps the spin reaches further, and the errors are larger: for Se⁺ in Si, in PBEsol, 512 sites on a mesh changed the nearest Si's coupling by about 20%, and a weaker one by over a factor of two. Each PAW file was tested on a few small radicals or free ions, against all-electron X2C in PySCF in the same functional, with the coupling's operator by our own code. Each isotope below has VASP's error in a for the worst test with s-like spin, and for the worst with pure p or d spin, whose a comes from polarisation alone, where there was such a test. Those errors are percentages of the all-electron HSE06 value, and a positive one lies on the side away from zero. With p or d spin, much of r²SCAN's and PBEsol's difference from HSE06 in a is this error in the core's treatment, so b and the atoms' spins compare the functionals more fairly. The field gradients weren't tested in that way. Quadrupole couplings of B, Zn, Ga, Ge and In may be somewhat off. Searching 61 defects again, with three times the random moves, found a lower state at 7 of their 183 stable charges (4%).", "definitions": "Couplings are for H = S·A·I, with the state's whole spin S, and include the sign of the isotope's magnetic moment. The isotropic part a is the contact term. The axial part b is half of the dipolar principal value of largest size, so an axial tensor has a + 2b along its axis and a − b across it. At g = 2, 28.0 MHz splits a line by 1 mT. Vzz is the electric field gradient's principal value of largest size, and η is |Vxx − Vyy|/|Vzz|. In the methods other than HSE06, b and Vzz are from the principal values whose axes lie nearest to HSE06's. An atom's spin is the net spin, in electrons, of all the space that is nearer to it than to any other atom, so a vacancy's is shared among its neighbours. The parts by angular momentum are those within its PAW sphere, which misses much of a diffuse orbital and can take in some of a neighbour's. Places are in Å from the defect's middle. They and the axes are in the Cartesian frame of the primitive cell below. A small v is a vacancy.", "structure_in_HSE06": {"in_words": "One O lies between the sites, with 1 Y at 2.23 Å, 3 La at 2.34 to 2.59 Å and 3 O at 2.85 to 2.95 Å. One Hf lies on a 7-fold site of La, with 6 O at 2.10 to 2.16 Å. One Y lies on a 7-fold site of La, with 5 O at 2.22 to 2.43 Å. A 4-fold site of O is empty, 1.05 Å from the O, 2.65 Å from the Hf and 2.49 Å from the Y. A host's atom between the sites, with an empty site beside it, has sometimes just swung aside, with its bonds whole.", "atoms_as_element_x_y_z_spin": ["O -0.38 -0.21 -1.28 0.00", "Hf -0.58 -0.32 2.39 0.00", "Y 1.53 0.86 -0.86 0.07", "O 1.00 0.57 1.33 0.05", "O -2.19 0.61 1.37 0.00", "O -0.57 -2.19 1.39 0.00", "O -0.56 1.48 3.54 0.00", "O 0.97 -1.20 3.58 0.00", "O -2.15 -1.21 3.57 0.00", "O 3.26 -0.40 -0.26 0.06", "O 1.29 3.00 -0.30 0.06", "La -0.53 -2.52 -1.01 0.00", "La -2.49 0.81 -1.01 0.00", "O 3.27 1.84 -2.25 0.02", "La -0.57 -0.20 -3.86 0.00", "O -0.69 2.30 -2.60 0.00", "O 1.70 -1.72 -2.54 0.00", "O -2.73 -1.53 -2.46 0.00", "La 1.40 2.89 2.09 0.14", "La 3.21 -0.24 2.11 0.13", "La -0.57 -2.51 5.22 0.00", "O -0.58 -0.26 6.01 0.00", "La -2.51 0.81 5.25 0.00", "La 1.37 0.80 5.25 0.00", "O 1.41 0.84 -4.54 0.00", "La 5.24 0.81 -0.83 0.05"]}, "spin_on_all_atoms_by_element": {"HSE06": {"Hf": 0.0, "La": 0.48, "O": 0.45, "Y": 0.07}, "DD-PBE0": {"Hf": 0.0, "La": 0.48, "O": 0.45, "Y": 0.07}, "r²SCAN": {"Hf": 0.0, "La": 0.5, "O": 0.43, "Y": 0.06}, "PBEsol": {"Hf": 0.0, "La": 0.52, "O": 0.42, "Y": 0.06}}, "isotopes": {"¹⁷⁷Hf": {"I": "7/2", "γ/2π_MHz/T": 1.728, "Q_barn": 3.37, "natural_abundance_percent": 18.6, "tests_on_radicals": {"with pure d spin": "none", "with s-like spin": {"all_electron_a_in_HSE06_MHz": 511, "VASP's_error_percent": {"HSE06": 10, "r²SCAN": 10, "PBEsol": 12}}, "VASP's_error_in_b_in_HSE06_percent": -7}}, "⁸⁹Y": {"I": "1/2", "γ/2π_MHz/T": -2.095, "natural_abundance_percent": 100.0, "tests_on_radicals": {"with pure d spin": "none", "with s-like spin": {"all_electron_a_in_HSE06_MHz": -782, "VASP's_error_percent": {"HSE06": 3, "r²SCAN": 4, "PBEsol": 3}}, "VASP's_error_in_b_in_HSE06_percent": 8}}, "¹⁷O": {"I": "5/2", "γ/2π_MHz/T": -5.774, "Q_barn": -0.0256, "natural_abundance_percent": 0.038, "tests_on_radicals": {"with s-like spin": {"all_electron_a_in_HSE06_MHz": -275, "VASP's_error_percent": {"HSE06": 3, "r²SCAN": 15, "PBEsol": 6}}, "with pure p spin": {"all_electron_a_in_HSE06_MHz": -58.8, "VASP's_error_percent": {"HSE06": 5, "r²SCAN": 69, "PBEsol": 19}}, "VASP's_error_in_b_in_HSE06_percent": 2}}, "¹³⁹La": {"I": "7/2", "γ/2π_MHz/T": 6.061, "Q_barn": 0.2, "natural_abundance_percent": 99.91, "tests_on_radicals": {"with pure d spin": "none", "with s-like spin": {"all_electron_a_in_HSE06_MHz": 2920, "VASP's_error_percent": {"HSE06": -8, "r²SCAN": -11, "PBEsol": -17}}, "VASP's_error_in_b_in_HSE06_percent": -2}}}, "about_the_shells": "No symmetry was imposed on the runs. The approximate point group has those of the crystal's operations that keep the nearby atoms within 0.07 Å (0.2 Å in a flexible network, if its bonds match), and the main spins and their couplings within 15%, in HSE06 or on a mesh if one was run. Spins and tensors are averaged over it, since the supercell and its k-point often have less symmetry than the defect. Where they split like nuclei by more than that, the group found is too low. A shell is the nuclei of one element that lie about as far from the defect's middle and whose principal values match within about 5% of the largest, by symmetry or by chance. Its values are their mean, and its place, neighbours and axis are those of one of them. Only the defect's own atoms, those with the most spin and the most strongly coupled are given, and none that lies nearly as close to the defect's image in the next cell. The values are for one frozen structure, whose spin can be gathered on fewer atoms than ESR finds. A real centre that hops or tunnels between like distortions shows their average, and one on another of the host's sites may differ.", "approximate_point_group": "C1", "shells": [{"nucleus": "¹⁷⁷Hf", "count": 1, "role": "the defect's own", "place_Å": "-0.58 -0.32 2.39", "from_the_nearest_atom_with_the_most_spin_Å": 3.78, "neighbours": "6 O at 2.10 to 2.16 Å", "spin_on_each_atom": {"HSE06": 0.003, "DD-PBE0": 0.003, "r²SCAN": 0.003, "PBEsol": 0.004}, "spin_in_its_sphere_in_HSE06": {"d": 0.002}, "isotropic_a_MHz": {"HSE06": 14.2, "DD-PBE0": 14.4, "r²SCAN": 13.6, "PBEsol": 15.0}, "axial_b_MHz": {"HSE06": 0.27, "DD-PBE0": 0.27, "r²SCAN": 0.28, "PBEsol": 0.23}, "principal_values_in_HSE06_MHz": [14.7, 14.0, 13.8], "axis_of_b_in_HSE06": "0.82 0.48 -0.30"}, {"nucleus": "⁸⁹Y", "count": 1, "role": "the defect's own", "place_Å": "1.53 0.86 -0.86", "from_the_nearest_atom_with_the_most_spin_Å": 3.58, "neighbours": "5 O at 2.22 to 2.43 Å", "spin_on_each_atom": {"HSE06": 0.066, "DD-PBE0": 0.066, "r²SCAN": 0.062, "PBEsol": 0.063}, "spin_in_its_sphere_in_HSE06": {"s": 0.001, "p": 0.008, "d": 0.039, "f": 0.003}, "isotropic_a_MHz": {"HSE06": -0.31, "DD-PBE0": -0.41, "r²SCAN": 1.95, "PBEsol": -1.03}, "axial_b_MHz": {"HSE06": -1.21, "DD-PBE0": -1.24, "r²SCAN": -1.19, "PBEsol": -1.2}, "principal_values_in_HSE06_MHz": [-2.73, 1.03, 0.78], "axis_of_b_in_HSE06": "0.76 0.44 0.48"}, {"nucleus": "¹⁷O", "count": 1, "role": "the defect's own", "place_Å": "-0.38 -0.21 -1.28", "from_the_nearest_atom_with_the_most_spin_Å": 4.9, "neighbours": "1 Y at 2.23 Å and 3 La at 2.34 to 2.59 Å", "spin_on_each_atom": {"HSE06": 0.003, "DD-PBE0": 0.003, "r²SCAN": 0.003, "PBEsol": 0.003}, "isotropic_a_MHz": {"HSE06": -2.12, "DD-PBE0": -2.14, "r²SCAN": -2.03, "PBEsol": -2.07}, "core's_part_of_a_in_HSE06_MHz": -0.01, "axial_b_MHz": {"HSE06": -0.16, "DD-PBE0": -0.16, "r²SCAN": -0.19, "PBEsol": -0.14}, "principal_values_in_HSE06_MHz": [-2.44, -1.98, -1.94], "axis_of_b_in_HSE06": "0.89 0.46 -0.01", "quadrupole_coupling_eQVzz/h_MHz": {"HSE06": 0.93, "DD-PBE0": 0.94, "r²SCAN": 0.92, "PBEsol": 0.94}, "η_in_HSE06": 0.92}, {"nucleus": "¹³⁹La", "count": 1, "role": "the one with the most spin in HSE06", "place_Å": "1.40 2.89 2.09", "neighbours": "7 O at 2.37 to 3.14 Å", "spin_on_each_atom": {"HSE06": 0.137, "DD-PBE0": 0.136, "r²SCAN": 0.137, "PBEsol": 0.127}, "spin_in_its_sphere_in_HSE06": {"s": 0.002, "p": 0.005, "d": 0.054, "f": 0.013}, "isotropic_a_MHz": {"HSE06": 56.1, "DD-PBE0": 55.3, "r²SCAN": 65.9, "PBEsol": 60.9}, "axial_b_MHz": {"HSE06": 7.73, "DD-PBE0": 8.04, "r²SCAN": 7.21, "PBEsol": 7.93}, "principal_values_in_HSE06_MHz": [71.6, 48.7, 48.0], "axis_of_b_in_HSE06": "0.79 -0.52 -0.32"}, {"nucleus": "¹³⁹La", "count": 1, "place_Å": "3.21 -0.24 2.11", "from_the_nearest_atom_with_the_most_spin_Å": 3.62, "neighbours": "7 O at 2.37 to 3.11 Å", "spin_on_each_atom": {"HSE06": 0.13, "DD-PBE0": 0.13, "r²SCAN": 0.131, "PBEsol": 0.122}, "spin_in_its_sphere_in_HSE06": {"s": 0.002, "p": 0.005, "d": 0.05, "f": 0.013}, "isotropic_a_MHz": {"HSE06": 51.9, "DD-PBE0": 51.2, "r²SCAN": 62.1, "PBEsol": 58.2}, "axial_b_MHz": {"HSE06": 7.64, "DD-PBE0": 7.93, "r²SCAN": 7.15, "PBEsol": 7.73}, "principal_values_in_HSE06_MHz": [67.2, 44.6, 43.9], "axis_of_b_in_HSE06": "-0.07 0.94 -0.32"}, {"nucleus": "¹³⁹La", "count": 1, "place_Å": "-0.61 4.20 -0.93", "from_the_nearest_atom_with_the_most_spin_Å": 3.85, "neighbours": "7 O at 2.34 to 2.75 Å", "spin_on_each_atom": {"HSE06": 0.005, "DD-PBE0": 0.005, "r²SCAN": 0.007, "PBEsol": 0.008}, "spin_in_its_sphere_in_HSE06": {"d": 0.003, "f": 0.001}, "isotropic_a_MHz": {"HSE06": 20.7, "DD-PBE0": 20.9, "r²SCAN": 19.1, "PBEsol": 21.0}, "axial_b_MHz": {"HSE06": -0.42, "DD-PBE0": -0.42, "r²SCAN": -0.4, "PBEsol": -0.37}, "principal_values_in_HSE06_MHz": [21.1, 21.0, 19.8], "axis_of_b_in_HSE06": "-0.61 0.37 0.70"}, {"nucleus": "¹³⁹La", "count": 1, "place_Å": "3.37 -2.65 -0.91", "from_the_nearest_atom_with_the_most_spin_Å": 6.59, "neighbours": "7 O at 2.34 to 2.67 Å", "spin_on_each_atom": {"HSE06": 0.005, "DD-PBE0": 0.005, "r²SCAN": 0.006, "PBEsol": 0.008}, "spin_in_its_sphere_in_HSE06": {"d": 0.003, "f": 0.001}, "isotropic_a_MHz": {"HSE06": 19.1, "DD-PBE0": 19.3, "r²SCAN": 18.0, "PBEsol": 19.5}, "axial_b_MHz": {"HSE06": -0.46, "DD-PBE0": -0.46, "r²SCAN": -0.44, "PBEsol": -0.41}, "principal_values_in_HSE06_MHz": [19.8, 19.3, 18.2], "axis_of_b_in_HSE06": "-0.01 -0.71 0.71"}, {"nucleus": "¹⁷O", "count": 2, "place_Å": "3.26 -0.40 -0.26", "from_the_nearest_atom_with_the_most_spin_Å": 4.45, "neighbours": "1 Y at 2.22 Å and 3 La at 2.34 to 2.38 Å", "spin_on_each_atom": {"HSE06": 0.065, "DD-PBE0": 0.065, "r²SCAN": 0.06, "PBEsol": 0.055}, "spin_in_its_sphere_in_HSE06": {"p": 0.015}, "isotropic_a_MHz": {"HSE06": -3.18, "DD-PBE0": -3.05, "r²SCAN": -4.89, "PBEsol": -0.95}, "core's_part_of_a_in_HSE06_MHz": 2.73, "axial_b_MHz": {"HSE06": -3.78, "DD-PBE0": -3.8, "r²SCAN": -3.89, "PBEsol": -2.97}, "principal_values_in_HSE06_MHz": [-10.8, 0.65, 0.55], "axis_of_b_in_HSE06": "-0.02 0.97 0.25", "quadrupole_coupling_eQVzz/h_MHz": {"HSE06": 0.68, "DD-PBE0": 0.69, "r²SCAN": 0.63, "PBEsol": 0.57}, "η_in_HSE06": 0.17}], "agreement_between_methods": {"about": "Each is against HSE06. The overlap is 1 − Σ|s − s′|/Σ(|s| + |s′|) over all atoms, and is 1 where their spins are the same. The counts and the mean are over the shells above that have a principal value of 5 MHz or more in HSE06, and the mean is of the changes' sizes, in the principal value whose axis lies nearest to that of HSE06's largest. DD-PBE0 has nearly HSE06's share of exact exchange in this host, so their agreement is little test.", "DD-PBE0": {"overlap_of_the_atoms'_spins": 1.0, "shells_with_the_same_sign_of_a": "6 of 6", "same_strongest_shell": true, "mean_change_in_the_largest_principal_value_percent": 1}, "r²SCAN": {"overlap_of_the_atoms'_spins": 0.97, "shells_with_the_same_sign_of_a": "6 of 6", "same_strongest_shell": true, "mean_change_in_the_largest_principal_value_percent": 10}, "PBEsol": {"overlap_of_the_atoms'_spins": 0.92, "shells_with_the_same_sign_of_a": "6 of 6", "same_strongest_shell": true, "mean_change_in_the_largest_principal_value_percent": 10}}, "host_crystal": {"space_group": "P-3m1", "primitive_cell_Å": ["3.9352 0.0000 0.0000", "-1.9676 3.4080 0.0000", "0.0000 0.0000 6.1270"], "supercell_matrix": [[2, 4, 0], [2, -2, 0], [-1, -2, -2]], "nearest_image_Å": 13.6}, "run_times": ["a rough start in PBEsol or PBEsol+U, an HSE06 relaxation, and the couplings in HSE06 and then in the three other methods, in VASP (120 atoms): 13,187 s on 16 vCPUs (AMD EPYC)."]}